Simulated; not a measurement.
{"formula": "KHF2", "space_group": "I4/mcm", "property": "relaxed structure and ground state", "method": {"name": "LDA", "program": "dft", "in_general": "The crystal is relaxed with density functional theory in a plane-wave PAW code, using LDA, the local density approximation, with spin. DFT starts from a learned potential's guess (PET-MAD or PET-OMat) where that lies near the starting structure, and from the starting structure too where the guess goes far. A few collinear magnetic orders are tried wherever a moment survives, and the relaxation keeps the starting symmetry unless such an order lowers it. All this is at 0 K, for perfectly ordered crystals, without zero-point energy, spin–orbit coupling, a Hubbard U or long-range dispersion forces.", "caveats": ["Its PAW files were made for PBE, and in tests two programs' LDA formation energies typically differed by 0.01 eV per atom, and by 0.02 in oxides."]}, "structure": {"cell": {"a": 5.461, "c": 6.513}, "sites": [["K", "4a", 0, 0, 0.25], ["H", "4d", 0, 0.5, 0], ["F", "8h", 0.1476, 0.6476, 0]], "relaxed_in": "LDA", "starting_structure": "a measured one from the Crystallography Open Database", "before_relaxation": {"space_group": "I4/mcm", "cell": {"a": 5.67, "c": 6.81}, "sites": [["K", "4a", 0, 0, 0.25], ["H", "4d", 0, 0.5, 0], ["F", "8h", 0.1408, 0.6408, 0]]}}, "values": {"volume_Å3_per_atom": 12.14, "density_g_per_cm3": 2.67, "formation_energy_eV_per_atom": -2.518, "band_gap_eV": 7.25, "least_direct_gap_eV": 7.32, "magnetic_order": "none"}, "measured": ["Measured at an unlisted temperature: a = 5.670 Å and c = 6.810 Å (Peterson and Levy, The Journal of Chemical Physics, 1952; COD 1009029). The relaxed volume is 11.3% smaller. In the measured cell, the relaxed fractional coordinates put every atom within 0.06 Å of its measured place."], "notes_on_the_results": {"notes": ["Relaxed KHF₂: space group I4/mcm, 8 atoms in the primitive cell, 12.14 Å³ per atom, 2.67 g/cm³", "Neighbours: K has 8 F at 2.65 Å [KF₈ square antiprism]. H has 2 F at 1.14 Å (180° apart). F has 1 H at 1.14 Å and 4 K at 2.65 Å. The shortest K–K distance is 3.26 Å.", "Formation energy: −2.518 eV per atom, from bcc K (space group Im-3m), H₂ molecules and F₂ molecules.", "Magnetism: no moments survive from a start with parallel spins.", "Band gap (LDA): 7.25 eV, indirect, from the zone-boundary point k = (0, 0, 1) to Γ. The least direct gap is 7.32 eV, at Γ. Here k is in the reciprocal axes of the conventional cell."]}, "run_times": {"this_calculation": ["LDA single point, 2 runs (8 atoms): 2 s (5×5×5 k-mesh, spin-polarised) and 2 s (384 k-points) on 4 vCPUs (AMD EPYC).", "LDA relaxation (8 atoms, 5×5×5 k-mesh, 5 steps): 4 s on 4 vCPUs (AMD EPYC).", "LDA single point with band energies, 2 runs (8 atoms, 5×5×5 k-mesh): 1 s (bands at 6 k-points) and 2 s (bands at 59 k-points) on 4 vCPUs (AMD EPYC).", "Together these used 44 vCPU-seconds."]}}